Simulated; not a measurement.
{"material": "amorphous Mg₂₉Zn₂₉Ga₂₃Hf₁₉ oxide", "nominal_atomic_percent": {"Ga": 9.98, "Hf": 8.24, "Mg": 12.58, "O": 56.62, "Zn": 12.58}, "how_its_cells_were_made": "The learned potential PET-MAD-S 1.6 cooled 6 melts of about 100 atoms (starting temperature 2900 to 4300 K) at 63 to 230 K/ps, with its pressure corrected to DFT's, to 45% of their starting temperature, and then to 300 K in a few ps. VASP, in r²SCAN+rVV10 without spin, then relaxed each glass's atoms and volume at 0 K. Springs kept the hot anions from pairing. So fast a quench leaves more disorder than a real glass has, and the composition may really crystallise or unmix.", "cell": "Number 3 of 6. One cell's values scatter about the glass's.", "atoms_in_the_cell": {"Ga": 10, "Hf": 9, "Mg": 13, "O": 59, "Zn": 13}, "structure": {"method": "A learned potential's quench, last relaxed in r²SCAN+rVV10 by our DFT code.", "cubic_cell_side_angstrom": 10.74, "positions_angstrom": {"Ga": [[9.28, 5.29, 0.57], [1.11, 0.05, 6.5], [10.24, 2.18, 5.46], [5.95, 8.88, 4.98], [7.52, 9.55, 9.64], [5.47, 8.1, 8.01], [6.1, 4.53, 1.75], [8.35, 0.36, 4.44], [10.47, 7.56, 2.56], [5.25, 0.01, 2.77]], "Hf": [[0.04, 9.98, 10.25], [9.73, 4.04, 8.49], [3.84, 7.22, 2.85], [5.79, 2.6, 4.67], [2.21, 1.37, 8.91], [8.34, 9.69, 1.81], [3.06, 4.38, 0.69], [10.27, 5.77, 5.61], [7.0, 5.74, 6.46]], "Mg": [[0.1, 1.35, 2.53], [8.85, 7.27, 8.62], [4.87, 2.04, 10.57], [2.48, 0.9, 1.13], [2.84, 1.73, 4.39], [2.68, 9.13, 8.85], [1.39, 3.82, 6.84], [3.06, 8.27, 6.1], [3.32, 5.07, 5.24], [5.94, 7.02, 0.31], [3.72, 5.82, 8.52], [9.13, 0.19, 7.77], [4.9, 0.11, 7.59]], "O": [[6.61, 2.62, 9.87], [4.21, 1.71, 8.67], [3.6, 6.95, 4.78], [6.81, 3.49, 3.05], [4.51, 0.47, 1.15], [9.61, 10.69, 3.15], [8.87, 6.94, 6.69], [3.91, 3.35, 4.55], [4.78, 3.45, 1.23], [6.74, 9.01, 0.6], [3.21, 4.43, 7.18], [2.96, 5.52, 2.33], [2.25, 10.55, 10.22], [1.28, 4.93, 4.95], [4.06, 7.88, 0.85], [0.87, 3.02, 8.72], [7.83, 4.84, 8.15], [7.41, 5.39, 0.64], [6.01, 4.21, 5.87], [5.68, 6.25, 2.39], [9.29, 9.17, 8.96], [0.33, 5.51, 7.5], [2.78, 7.46, 7.85], [10.18, 8.87, 1.18], [10.48, 7.44, 4.45], [7.08, 0.18, 2.85], [8.45, 7.94, 2.84], [4.97, 9.0, 3.4], [8.49, 5.29, 4.66], [7.96, 2.05, 5.0], [8.66, 0.08, 0.07], [10.31, 5.77, 2.03], [2.77, 10.67, 7.49], [2.81, 2.45, 10.6], [7.6, 9.68, 5.32], [5.69, 1.72, 6.57], [4.95, 9.11, 6.49], [1.74, 8.0, 2.46], [9.47, 3.53, 10.66], [9.82, 5.93, 9.68], [6.67, 7.2, 5.07], [9.99, 3.71, 6.42], [4.64, 9.35, 9.07], [4.9, 5.44, 10.13], [4.67, 0.94, 4.19], [9.92, 0.41, 5.93], [2.23, 5.7, 10.15], [1.65, 9.45, 5.39], [0.39, 0.21, 8.35], [1.42, 1.9, 5.91], [1.44, 3.48, 1.65], [10.33, 2.82, 3.7], [0.35, 1.0, 0.62], [1.13, 8.3, 9.86], [1.91, 0.68, 3.0], [5.38, 6.37, 7.45], [8.89, 2.12, 8.37], [7.03, 10.69, 8.29], [6.97, 7.77, 9.09]], "Zn": [[0.93, 4.56, 3.09], [8.56, 3.55, 3.78], [8.35, 1.92, 10.35], [6.98, 1.96, 7.98], [7.36, 6.46, 3.4], [4.46, 3.06, 7.22], [4.76, 9.56, 0.22], [1.08, 6.65, 8.81], [6.53, 4.56, 9.6], [2.16, 7.44, 0.52], [0.56, 2.86, 0.04], [1.55, 9.61, 3.53], [8.79, 8.2, 5.1]]}}, "density": {"method": "The volume that VASP's r²SCAN+rVV10 gave after the learned potential's quench.", "known_error": "It was 4% from the measured density (root mean square) in 45 oxide glasses and dense films.", "g_per_cm3": 5.92}, "thermal_conductivity": {"method": "Calculated by the harmonic theory of Allen and Feldman, in r²SCAN+rVV10 without spin, by our plane-wave PAW DFT code. That relaxed the cell's atoms again at its volume, to 0.003 eV/Å, and found its force constants by perturbation theory, at 500 eV and Γ. They were interpolated to 4×4×4 wavevectors, with the long-ranged forces of the Born charges. A mode's diffusivity sums its couplings to the others by the heat flux, and we gave that sum's delta function a Gaussian's standard deviation of 1.1 meV, which is four spacings of the lower half of the modes. The modes have Bose–Einstein statistics, and the structure is frozen at every temperature. Anharmonicity, the long free paths of sound waves, any electrons' heat and a film's interfaces are left out.", "known_error": "It usually reads low, and it failed its check on films. For about 55 bulk oxide glasses at room temperature, it gave a median 0.8 of the measured value, and 0.65 to 1.1 for eight in ten. About a quarter of those were measured as diffusivities, which we multiplied by our own heat capacities. For 19 oxide and nitride films the median was 0.8 too, but that range was 0.5 to 1.6, and it predicted the changes between one laboratory's films no better than assuming none. In–Zn and In–Ga–Zn oxides read 0.45 to 0.75, and no oxide of Hf or Zr could be checked. Other temperatures are nearly unchecked, and the cold values can be much lower still, as Si₃N₄'s was at 100 K.", "at_300_k_w_per_m_k": 0.834, "along_x_y_and_z_at_300_k_w_per_m_k": [0.856, 0.845, 0.801], "by_temperature_w_per_m_k": {"100 K": 0.416, "150 K": 0.578, "200 K": 0.695, "250 K": 0.777, "300 K": 0.834, "400 K": 0.904, "500 K": 0.942, "600 K": 0.965}}, "dielectric_response": {"method": "Perturbation theory in r²SCAN+rVV10 by our DFT code, on a shifted 2×2×2 mesh, with the ions' part from the harmonic modes at Γ. One soft mode can dominate that part in a cell.", "known_error": "These weren't themselves checked against measurements. In 356 oxide cells both constants were a median 2% above those of a method in VASP, whose static constant erred by about 25% against measured oxides. That one was 1.6 to 1.8 times too high for five of nine films with much La or Zr, and only 0.4 to 0.6 of the four highest measured constants, those of Nb₂O₅, SrTa₂O₆, LaLuO₃ and a bismuth borate.", "electronic_dielectric_constant": 3.7, "static_dielectric_constant": 14.5, "mean_born_charges_e": {"Ga": 2.89, "Hf": 4.73, "Mg": 2.07, "O": -2.12, "Zn": 2.05}}, "notes_on_the_results": {"remarks": ["1 of the 6 melts showed Bragg peaks at first, and ended amorphous only when cooled again, faster."]}, "run_times": ["r²SCAN+rVV10 relaxation, perturbation theory with a field and Allen–Feldman sums in our DFT code (104 atoms): 818 s on 16 vCPUs (AMD EPYC)."]}